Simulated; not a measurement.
{"formula": "Ru3P2", "space_group": "P-3m1", "property": "plasma frequency and Fermi velocity", "method": {"name": "r²SCAN", "program": "The DFT code and BoltzTraP2 26.3.1", "known_error": "In our tests on 28 metals, its plasma frequencies missed the measured ones by 13% in the median and were mostly too high, most of all in the magnets Fe and FeSn, at 1.7 and 2.6 times the measured."}, "notes": ["BoltzTraP2 interpolated the bands from 912 irreducible k-points. The sums over the Fermi surface are at 300 K, without spin–orbit coupling. The plasma frequency is Drude's, unscreened. All electrons are taken to have one mean free path λ, which isn't calculated. Correlations that make electrons heavier are left out."], "values": {"plasma_frequency_eV": 5.33, "rms_fermi_velocity_1e5_m_per_s": 5.9, "resistivity_times_mean_free_path_1e-16_ohm_m2": 10.6, "lowest_plasma_frequency_eV": 4.74, "highest_plasma_frequency_eV": 5.6, "resistivity_times_mean_free_path_along_best_axis_1e-16_ohm_m2": 9.69, "resistivity_times_mean_free_path_along_worst_axis_1e-16_ohm_m2": 13.3}, "structure": {"cell": {"a": 3.791, "c": 5.528}, "sites": [["Ru", "1a", 0, 0, 0], ["Ru", "2d", "1/3", "2/3", 0.3375], ["P", "2d", "1/3", "2/3", 0.7674]], "relaxed_in": "r²SCAN", "starting_structure": "a calculated one from the Alexandria database"}, "ground_state": {"method": "r²SCAN", "program": "dft", "energy_above_hull_meV_per_atom": 0, "magnetic_order": "none"}, "notes_on_the_results": {"notes": ["The plasma frequency is 5.60 eV in the ab plane and 4.74 along c, with a root mean square of 5.33. On their own k-mesh, these sums have 0.43 states per eV and atom at the Fermi level.", "The resistivity times λ is 9.69 × 10⁻¹⁶ Ω m² in the ab plane and 13.3 along c, with a harmonic mean of 10.6."]}, "run_times": {"this_property": ["r²SCAN single point with band energies, 4 runs (5 atoms, 756 k-points): from 8 s (bands at 131 k-points) to 14 s (bands at 351 k-points) on 4 vCPUs (AMD EPYC), summing to 46 s.", "r²SCAN single point with band energies (5 atoms, 756 k-points, bands at 912 k-points): 10 s on 16 vCPUs (AMD EPYC).", "BoltzTraP2, band interpolation and Boltzmann transport, 3 runs (5 atoms, 3 bands): from 5 s (131 irreducible k-points) to 9 s (912 irreducible k-points) on 4 vCPUs (AMD EPYC), summing to 20 s.", "Together these used 7.1 vCPU-minutes."]}}